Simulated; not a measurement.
{"film": "amorphous In–Ga–Zn oxide (In:Ga:Zn = 2:3:1)", "defect": "an oxygen vacancy", "method": "Plane-wave PAW DFT in VASP 6.6.1, with the potentials In_d, Ga_d_GW, Zn, O and H, at 450 eV, in a periodic amorphous cell of about 72 metal atoms, made self-consistent at the one k-point (¼, ¼, ¼). Each run begins with a rough one in PBEsol, which in a charged cell gives a BRMIX warning, as it starts from neutral atoms. Every run is a single point at a structure that r²SCAN relaxed in our DFT code, in a cell that a learned potential had quenched. A defect's structure is a minimum from a search about one site. It needn't be the lowest there, nor its charge the stable one. The cell has one defect for about 100 O, and a uniform background cancels any charge. Its O are matched to the perfect film's by the least movement, which also names any vacant site, and a distance from the defect is from the nearest of that site and its H. r²SCAN and LAK are meta-GGAs, and HSE06 is a screened hybrid. A quadrupole coupling, as NMR sees it, is C_Q = eQV_zz/h, where V_zz is the largest principal value in size of the electric field gradient at the nucleus, with the atoms at rest and no spin. η is that tensor's asymmetry, from 0 to 1, and near 1 the sign of C_Q means little. Q is 2.85783 for ²H, −25.58 for ¹⁷O, 772 for ¹¹⁵In, 107 for ⁷¹Ga and 122 for ⁶⁷Zn, in mb (Pyykkö, Mol. Phys. 116, 1328, 2018), the last good to 8%. The cores are frozen, so their polarisation is left out. The atoms described are any H, any hydroxyl's O, the nearest metal to any H on metal and, where electrons are trapped, the nearby metal or pair of metals whose spheres gain most s electrons in r²SCAN. Beside an H, those must also match the metals that hold the electrons in our DFT code. If that leaves no O or no metal, the most changed one is added, which is that within 4 Å whose 1s level the defect moves most, up or down. In, Ga and Zn count as bonded to O within 2.65, 2.35 and 2.5 Å, and to H within 2.45, 2.2 and 2.25, and H to O within 1.3.", "film's_making": "The film is modelled by 8 cubic, periodic and stoichiometric cells of 174 atoms, with no surface and no hydrogen of their own. A learned potential cooled each from a melt, at 10 K/ps from 1,900 to 700 K, at no pressure. r²SCAN relaxed the cells to zero pressure, though a cube keeps a shear stress of about 1 GPa, and aged them: it put a vacancy (neutral, and +2) or a proton at each O, or a hydride beside each metal atom, relaxed, undid that and relaxed again, and kept any form that was over 0.04 eV lower with no O–O or metal–metal bond. A wider search can still find lower ones. A sputtered or ALD film isn't made so, and its structure may differ.", "known_errors": "Against PySCF's r²SCAN with all electrons in 11 small molecules, the gradients at In, Ga and Zn were on average 10 to 12% too small with the usual potentials, and 2 to 4% with semicore ones, which free the next s and p shells. With either they were about 4% too small at O, and 3% too large at H. In four cells of amorphous InGaZnO₄, semicore potentials raised In's by 10%, Ga's by 9% and Zn's by 4%. No value here is corrected for that. In five defects' cells with the usual potentials, a cutoff of 600 eV or four k-points moved an element's in r²SCAN by under 1% on average. No larger cell was tried, and no second code has repeated a film.", "lab_check": "Against seven measured couplings of Zn, Ga and O in crystalline oxides and hydroxides, r²SCAN's median miss was 20%, which misses our bar of 15%, LAK's 20% and HSE06's 18%. r²SCAN's were 20 to 26% too small at three Ga, 43% at the one Zn, and up to 17% too large at three O. With semicore potentials, which we tried afterwards, its median miss was 18%. We found none at In or H, or in a film.", "series": "Quadrupole couplings: oxygen vacancies in amorphous In–Ga–Zn oxide (In:Ga:Zn = 2:3:1)", "cell": {"name": "cell 6, site 147", "atoms_with_no_defect": "In24 Ga36 Zn12 O102", "side_Å": 13.13, "film's_density_g/cm³": 5.81}, "charge": "+2", "metals_about_the_vacant_site_in_the_perfect_film": "InGa2", "atoms_within_4_Å_of_the_defect_or_described_below,_by_their_numbers_in_this_cell,_xyz_in_Å": "the vacant site: 0.00 0.00 0.00; O 91: 0.04 1.33 -1.15; Ga 40: 0.65 -0.32 -1.79; O 160: 1.31 -1.65 -0.69; Ga 53: 1.28 1.92 0.04; In 2: -2.32 -0.91 0.36; O 88: 2.61 0.73 0.39; O 133: -2.56 1.10 0.86; O 100: -1.40 -2.49 -0.62; In 5: 2.36 -1.34 1.18; O 150: -1.42 -1.24 2.31; O 110: 0.31 2.63 1.45; O 113: 1.33 -0.46 2.79; O 111: -0.48 -1.08 -2.94; Ga 29: -1.52 2.27 1.76; O 104: -3.01 -0.11 -1.47; O 97: 2.27 0.32 -2.52; O 123: 0.81 -2.88 1.76; Ga 35: -0.53 -3.45 0.66; Ga 31: 0.17 -1.84 3.28; In 7: -0.89 3.14 -2.08; In 3: 1.13 1.48 3.40; Ga 45: 3.77 0.07 -1.27; O 109: -1.06 1.56 3.51; Ga 28: -3.59 1.52 -0.86; Ga 24: 1.61 -3.34 -1.49", "nuclei": [{"nucleus": "¹⁷O of atom 91", "is": "the most changed O within 4 Å", "neighbours_(and_how_many_O_each_metal_has)": "Ga at 1.82 Å (4 O), Ga at 1.88 Å (4 O), In at 2.23 Å (6 O)", "from_the_defect_Å": 1.76, "in_the_perfect_film": "Ga at 1.84 Å (5 O), Ga at 1.85 Å (4 O), In at 2.07 Å (6 O)", "moved_from_there_Å": 1.0, "in_the_perfect_film_in_r²SCAN": {"C_Q_MHz": 5.38, "η": 0.32}, "C_Q_MHz": {"r²SCAN": 5.45, "LAK": 5.12, "HSE06": 5.64}, "η": {"r²SCAN": 0.48, "LAK": 0.49, "HSE06": 0.47}}, {"nucleus": "⁷¹Ga of atom 40", "is": "the most changed metal within 4 Å", "neighbours": "O at 1.79, 1.84, 1.88 and 1.89 Å; nearest metal Ga at 2.96 Å", "from_the_defect_Å": 1.93, "in_the_perfect_film": "O at 1.80, 1.82, 1.84 and 1.98 Å; nearest metal Ga at 2.91 Å", "moved_from_there_Å": 0.59, "in_the_perfect_film_in_r²SCAN": {"C_Q_MHz": 24.8, "η": 0.68}, "C_Q_MHz": {"r²SCAN": 19.6, "LAK": 19.7, "HSE06": 20.3}, "η": {"r²SCAN": 0.41, "LAK": 0.41, "HSE06": 0.41}}], "other_atoms_within_4_Å": {"columns": "the atom (and its neighbours), its distance from the defect in Å, C_Q in MHz in the perfect film in r²SCAN, the same here in r²SCAN, LAK and HSE06, and η here in r²SCAN", "rows": ["O 160 (InGa2) 2.21 4.94 5.54 5.26 5.70 0.62", "Ga 53 (4 O, was 5 O) 2.31 10.0 16.0 16.0 16.7 0.63", "In 2 (5 O, was 6 O) 2.52 -114 199 198 212 0.66", "O 88 (In2Ga2) 2.74 1.23 -1.84 -1.80 -1.85 0.58", "O 133 (InGa2) 2.91 4.29 5.05 4.65 5.25 0.80", "O 100 (In2Ga) 2.93 5.55 6.12 5.79 6.33 0.52", "In 5 (6 O) 2.96 -156 -188 -186 -198 0.85", "O 150 (InGa2) 2.98 4.53 5.78 5.39 6.00 0.18", "O 110 (In2Ga2, was InGa2) 3.02 4.06 -2.47 -2.26 -2.63 0.13", "O 113 (In2Ga) 3.13 5.07 5.16 4.64 5.45 0.29", "O 111 (InGa2) 3.17 4.70 4.73 4.43 4.93 0.54", "Ga 29 (4 O) 3.24 34.7 23.7 23.8 24.7 0.45", "O 104 (In2Ga) 3.35 4.90 4.05 3.69 4.32 0.05", "O 97 (InGa3) 3.41 2.68 3.85 3.67 3.97 0.44", "O 123 (InGa2) 3.47 -3.65 4.03 3.80 4.14 0.72", "Ga 35 (4 O) 3.55 -22.1 -18.9 -19.0 -19.5 0.80", "Ga 31 (5 O) 3.76 -11.5 9.3 9.3 9.6 0.72", "In 7 (6 O) 3.87 -236 60 58 64 0.34", "In 3 (5 O, was 4 O) 3.87 203 -185 -184 -196 0.36", "Ga 45 (5 O) 3.98 12.0 17.0 17.2 17.6 0.59", "O 109 (InGa2Zn) 3.99 -1.37 1.80 1.74 1.88 0.61", "Ga 28 (5 O, was 4 O) 3.99 29.0 -21.3 -21.5 -22.1 0.61", "Ga 24 (4 O, was 5 O) 3.99 -20.5 -21.3 -21.3 -22.3 0.74"]}, "run_times": ["r²SCAN ground state, with core levels and field gradients, in VASP, 2 runs (173 to 174 atoms): 623 to 767 s each on 16 vCPUs (AMD EPYC, Intel Xeon).", "LAK ground state, with core levels and field gradients, in VASP (173 atoms): 544 s on 16 vCPUs (Intel Xeon).", "HSE06 ground state, with core levels and field gradients, in VASP (173 atoms): 3,123 s on 16 vCPUs (Intel Xeon)."]}